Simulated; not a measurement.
{"formula": "CuCrO2", "space_group": "R-3m", "property": "the optical frequencies, with the atoms that move in each", "method": {"name": "lattice dynamics at Γ, starting from the crystal as relaxed in r²SCANh", "program": "our DFT code", "run_in": "r²SCANh", "as_run": ["Our DFT code calculated the vibrations at Γ from displacements in r²SCANh, for the relaxed crystal, in its magnetic order and averaged over that order's domains. The force constants come from a coarser k-mesh than usual, on which soft polar vibrations come out too soft."], "in_general": "The harmonic frequencies at the zone centre of the primitive cell are calculated in the ground state's own method and magnetic order, for a metal or an insulator. They leave out the longitudinal shift, anharmonicity and the rest of the zone, so they can't show that a crystal is stable. Against 15 or more crystals' measurements, r²SCAN's and HSE06's highest frequency was typically 2 or 3% off, more if soft. Our DFT code gives the force constants, or VASP the forces on displaced atoms, from which our own scripts take them. The scripts impose the crystal's symmetry and the acoustic sum rule, and find the modes."}, "notes": ["Our DFT code calculated the vibrations at Γ from displacements in r²SCANh, for the relaxed crystal, in its magnetic order and averaged over that order's domains. The force constants come from a coarser k-mesh than usual, on which soft polar vibrations come out too soft."], "values": {"lowest_optical_vibration_at_Γ_in_cm⁻¹": 144, "highest_vibration_at_Γ_without_the_longitudinal_shift_in_cm⁻¹": 720}, "structure": {"cell": {"a": 2.964, "c": 17.059}, "sites": [["Cu", "3a", 0, 0, 0], ["Cr", "3b", 0, 0, 0.5], ["O", "6c", 0, 0, 0.1077]], "relaxed_in": "r²SCANh", "starting_structure": "a measured one from the Crystallography Open Database"}, "notes_on_the_results": {"notes": ["Optical vibrations at Γ in cm⁻¹, each with the element that has the largest share of its kinetic energy: 144 (×2, 56% Cu), 384 (52% Cr), 464 (×2, 100% O), 507 (×2, 67% O), 700 (78% O), 720 (100% O). In a polar crystal these are the transverse frequencies.", "Each element's frequency in cm⁻¹, if one of its atoms moved in every primitive cell, all in step, with the other atoms held, as a root mean square over sites and directions: Cu 218, Cr 326 and O 529. That leaves out the forces between an atom and its own copies, the nearest 3.0 Å away, so an atom that moved alone could be far faster. The root mean square of all the frequencies at Γ, with the three acoustic ones as zero, is 422 cm⁻¹."]}, "run_times": {"this_calculation": ["Our DFT code, r²SCANh finite-difference Γ-point phonons with their ground state (16 atoms, 24 k-points, spin-polarised): 48 min on 16 vCPUs (AMD EPYC)."]}}